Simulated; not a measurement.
{"fragment": "CCHCHCCHCO", "formula": "C6H3O", "face": "Ir(111)", "about": "Part of a network of reactions for the thermal atomic layer deposition of Ir on itself. The slab was cut from the crystal at rev-vdW-DF2's lattice (a = 3.859 Å), and is 11.1 Å thick, with its lowest 67% of atoms held. In rev-vdW-DF2's tests of this slab with Cl, CO and an adatom, a finer k-mesh than the energies' moved an energy of adsorption by up to 0.02 eV (1.0%), a wider cell (where the site was the same) by 0.05 eV (2.3%), and more held layers by 0.06 eV (2.9%), where the percentages are of those energies' mean size.", "method": "Plane-wave PAW DFT. rev-vdW-DF2 made the structures and vibrations, from starts that learned potentials proposed, and r²SCAN+rVV10, optB88-vdW and RPBE are single points on those structures. optB88-vdW is close kin to rev-vdW-DF2, so their agreement shows little, and RPBE has no dispersion, so it binds large fragments too weakly. A star marks what is adsorbed. Each fragment is alone in its cell on a clean face, where a film that grows is crowded and rough. Energies are electronic, with no zero-point energy unless they say so. The slab is Ir96, with its lowest 64 atoms held, in a cell of 1.03 nm² by 27.5 Å, with a dipole correction. Its k-mesh is 2×2 shifted for structures and 3×3 shifted for energies, which are extrapolated from a Gaussian smearing of 0.2 eV. Each energy had a search for lower electronic states. rev-vdW-DF2's also tested for a magnet, and the other methods have spin only where it found one. Free molecules and solids were relaxed in rev-vdW-DF2 too, in cells and meshes of their own, and each method has one cutoff for them and the slab. Atoms count as bonded within 1.22 times the sum of their covalent radii plus 0.1 Å, and hollows of different stacking aren't told apart. Wavenumbers are with the slab held still, so by the reduced mass the stretch of a bond to one of its atoms is too low, by up to about half where that atom is much the lighter.", "search": "The learned potential PET-MAD relaxed 112 starts, which were made by docking it at random sites. It then tried 96 changes to the lowest. Another learned potential relaxed 144 more starts. DFT relaxed 5 of the proposed structures.", "known_errors": ["Against 9 binding energies of H, O and small molecules on Ru, Rh and Ir, derived from measurements, the mean absolute error was 0.33 eV (29% of the mean size) in rev-vdW-DF2, 0.49 (43%) in r²SCAN+rVV10, 0.33 (29%) in optB88-vdW and 0.29 (25%) in RPBE. In rev-vdW-DF2, all of them were too strong. RPBE's error is mostly that of NH₃ and two alkanes, which it binds too weakly or not at all. In rev-vdW-DF2, 7 differences between them of over 0.2 eV (0.61 on average) were 25% off, and 100% had the right sign. So rev-vdW-DF2 missed our pass mark (0.2 eV and 25%, with differences under 50% off and 85% right in sign). Trends between faces are barely tested. No measured case had a halogen, a precursor or a large ligand, or was on Mo or a compound.", "A random 75 early fragments were searched again, about three times as hard and from another seed. In rev-vdW-DF2 that found a state over 0.1 eV lower (3% of a mean formation energy) in 6 of them, by at most 0.8 eV. The larger ones among them had had about 50 to 65 starts on PET-MAD, where later ones have 112."], "first_starts_that_became_something_else_on_PET-MAD": {"cyclo[CCH(CO)CCHCH]*": 2, "cyclo[C(O)CCHCHCCH]*": 1, "cyclo[C(O)CH(C)CHCCH]*": 1, "CCHCHCCCO* + H*": 1, "others": 1}, "formation_energy_eV": {"reaction": "6 CH4(g) + H2O(g) → CCHCHCCHCO* + 11.5 H2(g)", "rev-vdW-DF2": 6.12, "r²SCAN+rVV10": 6.76, "optB88-vdW": 6.3, "RPBE": 8.42, "range": "2.30 eV, 33% of their mean size (0.64 eV without RPBE)", "signs": "agree"}, "in_rev-vdW-DF2": {"bonded": "C to 3 Ir (×2); C to 1 Ir (×4)", "bonds_to_the_slab_Å": {"C1–Ir(s)": [1.99, 2.03, 2.07], "C2–Ir(s)": [2.22], "C4–Ir(s)": [2.21], "C6–Ir(s)": [2.02, 2.3, 2.5], "C7–Ir(s)": [2.18], "C9–Ir(s)": [2.06]}, "own_bonds_Å": {"C1–C2": 1.44, "C2–C4": 1.5, "C4–C6": 1.47, "C6–C7": 1.43, "C7–C9": 1.5, "C9–O10": 1.21}, "bader_charge_e": -0.71, "bader_charges_e": {"C1": -0.38, "C2": -0.04, "C4": -0.06, "C6": -0.18, "C7": -0.08, "C9": 0.88, "O10": -1.06}, "work_function_eV": {"clean": 5.75, "with_it": 5.28}, "d_band_centre_of_the_bonded_atoms_when_clean_eV": -2.13, "largest_move_of_a_slab_atom_Å": 0.16, "wavenumbers_cm-1": "68 143 235 278 300 368 404 439 449 497 532 534 580 594 719 813 885 892 924 964 1048 1121 1136 1235 1284 1342 1675 3016 3026 3071", "poses_and_their_eV_above_it_on_the_structures_mesh": [["C to 3 Ir (×3); C to 1 Ir (×3); O to 1 Ir", -0.02], ["C to 3 Ir (×2); C to 1 Ir (×4)", 0.0], ["C to 3 Ir (×3); C to 1 Ir (×3); O to 1 Ir", 0.0], ["C to 3 Ir; C to 1 Ir (×4); C to 2 Ir", 0.04], ["C to 3 Ir; C to 1 Ir (×3)", 0.22]], "structure_Å": "C1 0.00 0.00 1.28; C2 -1.19 -0.02 2.10; H3 -1.40 -0.77 2.86; C4 -1.88 1.31 2.13; H5 -2.56 1.52 2.96; C6 -0.97 2.36 1.65; C7 -0.72 3.68 2.14; H8 -1.31 4.07 2.98; C9 0.70 4.15 2.06; O10 1.32 4.64 2.97; Ir(s) 1.39 -0.81 0.12; Ir(s) 0.08 1.63 0.08; Ir(s) -1.44 -0.81 0.04; Ir(s) -2.80 1.57 0.14; Ir(s) -1.41 4.00 0.10; Ir(s) 1.39 3.98 0.12"}, "run_times": ["a search for a fragment's poses with the learned potential PET-MAD (106 atoms): 888 s on 16 vCPUs (AMD EPYC).", "relaxations with a learned potential, and not DFT (106 atoms): 30 s on one shared H100.", "rev-vdW-DF2 relaxation of a slab, 6 runs (96 to 106 atoms): 58 to 240 s each on 16 vCPUs (AMD EPYC).", "rev-vdW-DF2 single point on a slab, with a search for lower electronic states, 4 runs (96 to 106 atoms): 30 to 699 s each on 16 vCPUs (AMD EPYC).", "r²SCAN+rVV10 single point on a slab, with a search for lower electronic states, 2 runs (96 to 106 atoms): 206 to 431 s each on 16 vCPUs (AMD EPYC).", "optB88-vdW single point on a slab, with a search for lower electronic states, 2 runs (96 to 106 atoms): 52 to 99 s each on 16 vCPUs (AMD EPYC).", "RPBE single point on a slab, with a search for lower electronic states, 2 runs (96 to 106 atoms): 39 to 94 s each on 16 vCPUs (AMD EPYC).", "rev-vdW-DF2 force constants of an adsorbate by finite differences in the DFT code, 2 runs (106 atoms): 882 to 1,036 s each on 16 vCPUs (AMD EPYC)."]}